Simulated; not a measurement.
{"material": "amorphous HfAl₂O₅", "defect": "Cd in place of Al", "method": "These results are calculated by density functional theory, in the hybrid HSE06 unless a key names another functional. The film is modelled by 6 periodic cells, with no surface, which were chosen from 8 for a low energy and a wide gap. First the learned potential PET-MAD-S 1.6 quenched them from the melt at about 70 K/ps, with springs to keep hot anions from pairing. r²SCAN then aged each by keeping whichever of over 100 local disturbances lowered it, and r²SCAN+rVV10 relaxed it to zero stress. Plain r²SCAN then relaxed its atoms once more. Each site is a random Al atom of a cell. The film only relaxes about the defect, and isn't melted or annealed with it, so an impurity that was there during growth may be bonded otherwise. Our plane-wave PAW DFT code relaxed each charge at fixed volume and spin, first in r²SCAN (500 eV) from distorted starts and from the neighbouring charges' structures, and then in HSE06 (450 eV) from the best of those, at the k-point (¼, ¼, ¼), with Γ too for the band edges. Spin–orbit coupling and zero-point motion are left out. Charged cells have Kumagai and Oba's correction, and vertical levels that of Gake et al., both in our own code, with the film's dielectric constants from perturbation theory in r²SCAN, at Γ in one to three of its cells.", "known_error": "In our tests, mostly on vacancies, H and main-group guests in oxides and nitrides, a site's thermodynamic level in HSE06 moved by 0.05 eV in VASP at the same structures (root mean square), by 0.2 in a cell four times as large, and by 0.2 with 60% more starts, which moved a mean of six sites by 0.1. Most hardly moved, and a few by 1 eV or more. Those starts moved HSE06's vertical levels by 0.4 eV, and formation energies in both HSE06 and r²SCAN by 0.2, apart from two sites in Si₃N₄. Where we compared them, HSE06's gaps of such cells lay from about 1.5 eV under measured ones (SiO₂ and AlN) to about 1 over (Nb₂O₅), so whether a level near an edge is in a real film's gap isn't settled.", "check_against_measurements": "In HSE06, eleven vertical levels in amorphous oxides were 0.9 eV from measured absorption, photoemission and detrapping energies (root mean square), which misses our bar of 0.6, though an absorption also has the attraction that these leave out. The error in a change was 1.2 eV, against 2.1 for predicting none. HSE06's thermodynamic levels in two silicate glasses failed against redox potentials in melts: under 80% of pairs were in order, and changes were worse than predicting none. A melt compensates each charge and these cells don't, and the errors follow the defect's charge, by about 1 eV for each unit.", "definitions": "A level is the Fermi level at which two relaxed charges are equal in energy, whatever barrier lies between them. A vertical level keeps the atoms of its first charge, and has no attraction between electron and hole. Each method's edges are its own highest filled and lowest empty levels of the same cell with nothing added. They can be tail states, and they and the film's own traps can lie on the miscoordinated atoms that a fast quench leaves. U is the level at which a charge gains an electron less that at which it loses one. It is given only at sites where every carrier is on or beside the defect, and the spin on the Cd changes in both steps with no bond between anions made or broken, so its mean needn't be the difference of the mean levels. A carrier counts as spread if under about half of it lies in a sphere of 15 atoms' volume. So small a cell can't hold a shallow, hydrogen-like state. A state with no unpaired electron is spin-restricted. Each method has its own state of each charge, which is the lowest that it found, except that one with a spread carrier has to be 0.7 eV lower to count, and one with a carrier trapped elsewhere 0.5 eV. Charges that weren't tried can be lower, as the film itself can trap further carriers. A bond is any contact within 0.45 Å of the covalent radii's sum that no third atom bridges at over 80°. Formation energies have the Fermi level at the method's own valence edge, and exchange atoms with hcp Cd and fcc Al. They leave out what the glass itself gained, where undoing the defect shows a gain. If the Cd held all the change, its formal valence would be the charge plus 3. An atom's spin or share is that in its Voronoi cell.", "charges_tried": ["0", "−1"], "site": "2 of 6", "place_angstrom": [8.09, 4.91, 1.52], "bonds_of_the_Al_that_was_there_in_r2scan": "O at 1.83, O at 1.84, O at 1.84, O at 1.91, O at 2.28, O at 2.31 Å", "the_host_cells_atoms_by_number_of_bonds_in_r2scan": {"Al": {"4": 13, "5": 8, "6": 7}, "Hf": {"6": 6, "7": 7, "8": 1}, "O": {"2": 2, "3": 49, "4": 19}}, "structure_before_relaxing_made_from_the_r2scan_host": {"lattice_angstrom": [[10.732, -0.236, -0.228], [-0.23, 10.615, 0.02], [-0.227, 0.023, 10.949]], "positions_angstrom": {"Al1": [4.7, 9.43, 9.65], "Al2": [2.92, 1.14, 8.83], "Al3": [5.49, 3.4, 0.52], "Al4": [5.31, 6.59, 3.25], "Al5": [2.24, 4.52, 8.93], "Al6": [5.73, 9.26, 7.14], "Al7": [6.22, 8.2, 0.74], "Al8": [2.58, 7.55, 4.81], "Al9": [5.25, 9.54, 4.17], "Al10": [9.05, 7.23, 0.06], "Al11": [7.95, 2.32, 3.15], "Al12": [4.5, 2.11, 3.25], "Al13": [7.86, 7.38, 3.32], "Al14": [5.04, 6.18, 6.59], "Al15": [5.91, 1.43, 9.15], "Al16": [9.43, 2.27, 7.7], "Al17": [-0.6, 1.37, 5.15], "Al18": [4.65, 0.27, 1.13], "Al19": [2.67, 4.89, 3.55], "Al20": [5.08, 3.78, 8.22], "Al21": [10.55, 3.86, 3.59], "Al22": [0.62, 2.43, 10.45], "Al23": [1.06, 1.83, 2.57], "Al24": [8.66, 4.99, 9.36], "Al25": [5.43, 4.01, 4.84], "Al26": [6.66, 6.83, 8.88], "Al27": [0.74, 5.28, 6.14], "Hf28": [8.53, -0.19, 9.1], "Hf29": [0.55, 10.45, 7.16], "Hf30": [2.9, 3.01, 6.3], "Hf31": [6.69, 1.67, 5.87], "Hf32": [3.79, 6.57, 0.07], "Hf33": [2.6, 7.97, 8.03], "Hf34": [10.46, 7.96, 4.89], "Hf35": [9.47, 9.7, 1.72], "Hf36": [1.23, 9.52, 10.48], "Hf37": [2.37, 10.08, 3.18], "Hf38": [0.43, 5.35, 0.76], "Hf39": [8.85, 2.06, 0.38], "Hf40": [9.8, 7.6, 8.19], "Hf41": [8.47, 5.2, 6.17], "O42": [7.37, 1.32, 10.04], "O43": [5.61, 3.12, 9.79], "O44": [8.56, 1.0, 2.12], "O45": [9.34, 3.96, -0.15], "O46": [6.26, 10.12, 8.63], "O47": [1.96, 6.53, 0.77], "O48": [9.52, 6.05, 1.44], "O49": [4.96, 7.33, 1.59], "O50": [9.13, 8.64, 3.42], "O51": [10.24, 9.81, 8.72], "O52": [1.07, 6.51, 4.94], "O53": [5.51, 7.72, 10.0], "O54": [2.69, 1.59, 3.19], "O55": [4.2, 3.96, 3.42], "O56": [10.38, 6.22, 6.79], "O57": [1.9, 4.11, 4.96], "O58": [4.45, 4.78, 0.48], "O59": [4.18, 9.16, 7.9], "O60": [0.35, -0.11, 5.1], "O61": [10.02, 4.21, 5.24], "O62": [8.95, 3.92, 7.9], "O63": [4.89, 0.15, 2.99], "O64": [1.16, 4.1, 10.24], "O65": [5.64, 5.45, 8.22], "O66": [8.44, 1.53, 4.71], "O67": [5.61, 9.82, 0.44], "O68": [3.46, 6.46, 3.61], "O69": [-0.24, 8.7, 0.62], "O70": [7.01, 5.95, 2.56], "O71": [1.09, 4.65, 2.64], "O72": [3.33, 3.12, 8.55], "O73": [2.4, 1.25, 7.08], "O74": [1.44, 8.68, 6.45], "O75": [8.18, 8.29, 9.41], "O76": [8.15, 6.2, 7.97], "O77": [7.16, 3.35, 1.19], "O78": [6.3, 2.51, 3.73], "O79": [7.91, 8.2, 1.21], "O80": [7.03, 3.76, 5.82], "O81": [9.57, 8.8, 6.56], "O82": [0.73, 0.12, 2.37], "O83": [0.29, 2.5, 1.15], "O84": [4.73, 2.02, 1.36], "O85": [9.45, 0.06, -0.01], "O86": [5.92, 10.25, 5.67], "O87": [3.42, 6.95, 6.39], "O88": [2.99, 6.09, 9.05], "O89": [5.65, 2.14, 7.56], "O90": [9.93, 6.18, 9.88], "O91": [-0.16, 1.77, 6.82], "O92": [1.49, 4.33, 7.38], "O93": [4.53, 2.18, 5.2], "O94": [6.24, 8.18, 3.67], "O95": [9.89, 1.83, 9.33], "O96": [4.4, 0.63, 9.7], "O97": [8.98, 3.76, 2.75], "O98": [2.82, 10.04, 1.22], "O99": [1.99, 10.06, 8.61], "O100": [8.11, 1.12, 7.39], "O101": [6.15, 7.59, 7.14], "O102": [7.46, 5.95, 10.43], "O103": [1.76, 1.18, 10.21], "O104": [3.13, 8.56, 10.18], "O105": [1.31, 8.53, 3.74], "O106": [0.9, 7.92, 9.18], "O107": [0.13, 2.37, 3.92], "O108": [3.63, 9.02, 4.52], "O109": [5.69, 5.81, 4.9], "O110": [8.69, 6.62, 4.74], "O111": [4.43, 4.34, 6.48], "Cd112": [8.09, 4.91, 1.52]}}, "gap_in_hse06_ev": 5.89, "gap_in_r2scan_ev": 4.81, "levels": [{"charges": "0/−1", "above_valence_edge_in_hse06_ev": 0.86, "below_conduction_edge_in_hse06_ev": 5.03, "above_valence_edge_in_r2scan_ev": 0.39, "notes_on_hse06": ["Here the spin changes on the atoms beside the Cd, and hardly on the Cd itself."]}], "vertical_levels": [{"from_charge": "0", "to_charge": "−1", "above_valence_edge_in_hse06_ev": 2.34, "below_conduction_edge_in_hse06_ev": 3.55}, {"from_charge": "−1", "to_charge": "0", "above_valence_edge_in_hse06_ev": 0.02, "below_conduction_edge_in_hse06_ev": 5.86}], "states_in_hse06": [{"charge": "0", "unpaired_electrons": 1, "carriers": "on or beside the defect", "lowest_of_the_charges_tried_at_fermi_levels": "below 0.86 eV", "formation_energy_in_r2scan_ev": 6.75, "bonds_of_the_added_Cd": "O at 2.18, O at 2.22, O at 2.23, O at 2.24, O at 2.24, O at 2.45 Å", "atoms_with_most_spin": [{"atom": "O70", "spin": 0.76, "from_the_added_atom_angstrom": 2.2, "bonds": "Al at 1.87, Al at 1.88, Cd at 2.18 Å"}, {"atom": "O49", "spin": 0.13, "from_the_added_atom_angstrom": 3.7, "bonds": "Al at 1.76, Al at 1.85, Hf at 2.13 Å"}], "other_minima": [{"uncorrected_energy_over_this_in_hse06_ev": -0.19, "unpaired_electrons": 1, "carriers": "some trapped elsewhere in the film"}, {"uncorrected_energy_over_this_in_hse06_ev": -0.11, "unpaired_electrons": 1, "carriers": "some trapped elsewhere in the film"}], "unpaired_electrons_tried_in_either_method": [1], "starts": {"HSE06": 4, "r²SCAN": 9}, "largest_force_ev_per_angstrom": 0.04, "relaxed_positions_of_atoms_that_moved_over_0.15_angstrom": {"Al3": [5.47, 3.25, 0.53], "Al4": [5.14, 6.76, 3.41], "Al9": [5.16, 9.66, 4.26], "Al11": [7.84, 2.21, 3.03], "Al13": [7.78, 7.6, 3.41], "O44": [8.61, 0.85, 2.13], "O45": [9.37, 3.88, -0.29], "O47": [2.07, 6.33, 0.79], "O48": [9.73, 6.14, 1.38], "O58": [4.71, 4.81, 0.54], "O70": [6.79, 6.13, 2.79], "O77": [7.09, 2.84, 1.23], "O84": [4.55, 2.01, 1.37], "O94": [6.15, 8.31, 3.78], "O97": [8.96, 3.56, 2.71], "O102": [7.53, 5.99, 10.31], "Cd112": [7.85, 4.92, 1.32]}}, {"charge": "−1", "unpaired_electrons": 0, "lowest_of_the_charges_tried_at_fermi_levels": "above 0.86 eV", "formation_energy_in_r2scan_ev": 7.14, "correction_included_in_hse06_ev": -0.04, "bonds_of_the_added_Cd": "O at 2.08, O at 2.25, O at 2.25, O at 2.27, O at 2.28, O at 2.54 Å", "unpaired_electrons_tried_in_either_method": [0], "starts": {"HSE06": 2, "r²SCAN": 6}, "largest_force_ev_per_angstrom": 0.018, "relaxed_positions_of_atoms_that_moved_over_0.15_angstrom": {"Al4": [5.21, 6.73, 3.32], "Al9": [5.13, 9.65, 4.27], "Al11": [7.84, 2.21, 3.02], "Al13": [7.72, 7.48, 3.61], "O44": [8.59, 0.84, 2.13], "O45": [9.38, 3.89, -0.28], "O47": [2.06, 6.37, 0.79], "O48": [9.73, 6.18, 1.36], "O58": [4.71, 4.83, 0.56], "O70": [6.86, 6.21, 2.78], "O77": [7.09, 2.86, 1.24], "O79": [7.94, 8.26, 1.04], "O84": [4.56, 2.01, 1.37], "O94": [6.14, 8.31, 3.84], "O97": [9.0, 3.53, 2.68], "O102": [7.52, 5.99, 10.3], "Cd112": [7.82, 4.99, 1.4]}}]}